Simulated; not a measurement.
{"property": "hyperfine couplings of a paramagnetic defect, as ESR and ENDOR would see them", "host": "α-Al₂O₃", "formula": "Al2O3", "defect": "P on a site of Al", "symbol": "P_Al", "charge": -3, "spin_S": "1/2", "method": "Every coupling is calculated by DFT, and not measured, in the plane-wave PAW program VASP 6.6.1 (a patched build), with the tensors as in Szász, Hornos, Marsman and Gali (Phys. Rev. B 88, 075202). Each is under its method's name: the screened hybrid HSE06; DD-PBE0, an unscreened hybrid with a share of 1/ε∞ = 0.322 of exact exchange (with ε∞ from r²SCAN in our DFT code); the meta-GGA r²SCAN; or the GGA PBEsol. With less exact exchange a trapped carrier tends to spread further. The cell has 190 sites, on r²SCAN's lattice from our DFT code, with the Γ point alone, a cutoff of 400 eV and the PAW files Al_GW, O and P_GW. The starting structure and the spin came from an earlier search over sites, shapes and spins, in r²SCAN and HSE06 in our DFT code. HSE06 relaxed it at that spin, aiming at forces under 0.05 eV/Å. Each method was then made self-consistent at that one structure and spin, from HSE06's orbitals. The contact term includes VASP's perturbative term for the core's polarisation at O, which VASP finds with a GGA's potential in every method. It leaves out the frozen core's polarisation at Al and P. The calculation is scalar-relativistic, with no spin–orbit coupling, and so has no g shift and no orbital term. It has no vibrations either. Nuclear spins, moments and abundances are from EasySpin's table, after Stone (IAEA INDC(NDS)-0658 and 0650).", "lab_check": "For nuclei other than transition-metal guests' own, the method passed its check against 73 measured couplings of 45 centres: HSE06's median error in a coupling's size was 7%, with 65 within 30%. DD-PBE0's was 7%, r²SCAN's 10% and PBEsol's 19%. HSE06's median error in 16 measured quadrupole couplings' sizes was 8%, and 58 of 71 centres had the point group of their source's model. Signs weren't checked, and many of the measured values were read from abstracts or from others' tables. Another 8 measured centres have no finished calculation.", "known_error": "In tests in HSE06 on a few centres, the largest coupling of the atom with the most spin changed by up to 7% in a cell twice as large (5 centres, in SiC, AlN, Si₃N₄ and HfO₂), by up to 3% with a higher cutoff and finer grids (9 centres), and by under 1% when relaxed further (10). In the first two of those tests, weaker couplings changed by up to 11% and 6%. All of those were at the Γ point. For five more centres in smaller cells of InGaZnO₄, In₂O₃ and ZnO, three of them at a mean-value point, the higher cutoff and finer grids changed none by over 4%. In narrower gaps the spin reaches further, and the errors are larger: for Se⁺ in Si, in PBEsol, 512 sites on a mesh changed the nearest Si's coupling by about 20%, and a weaker one by over a factor of two. Each PAW file was tested on a few small radicals or free ions, against all-electron X2C in PySCF in the same functional, with the coupling's operator by our own code. Each isotope below has VASP's error in a for the worst test with s-like spin, and for the worst with pure p or d spin, whose a comes from polarisation alone, where there was such a test. Those errors are percentages of the all-electron HSE06 value, and a positive one lies on the side away from zero. With p or d spin, much of r²SCAN's and PBEsol's difference from HSE06 in a is this error in the core's treatment, so b and the atoms' spins compare the functionals more fairly. The field gradients weren't tested in that way. Quadrupole couplings of B, Zn, Ga, Ge and In may be somewhat off. Searching 47 defects again, with three times the random moves, found a state that was over 0.1 eV lower at 5 of their 154 stable charges (3%), all in oxides.", "definitions": "Couplings are for H = S·A·I, with the state's whole spin S, and include the sign of the isotope's magnetic moment. The isotropic part a is the contact term. The axial part b is half of the dipolar principal value of largest size, so an axial tensor has a + 2b along its axis and a − b across it. At g = 2, 28.0 MHz splits a line by 1 mT. Vzz is the electric field gradient's principal value of largest size, and η is |Vxx − Vyy|/|Vzz|. In the methods other than HSE06, b and Vzz are from the principal values whose axes lie nearest to HSE06's. An atom's spin is the net spin, in electrons, of all the space that is nearer to it than to any other atom, so a vacancy's is shared among its neighbours. The parts by angular momentum are those within its PAW sphere, which misses much of a diffuse orbital and can take in some of a neighbour's. Places are in Å from the defect's middle. They and the axes are in the Cartesian frame of the primitive cell below. A small v is a vacancy.", "notes": ["In the search this charge was never the lowest, at any Fermi level in the gap, so it would be seen only out of equilibrium, as after light or irradiation.", "The quadrupole coupling of Al may be somewhat too small, through its PAW file."], "structure_in_HSE06": {"in_words": "One P lies 0.84 Å from a 6-fold site of Al, with 3 O at 1.87 to 2.38 Å and 1 Al at 2.31 Å. Of the host's other atoms, these have drawn apart: O–Al from 1.97 to 2.66 Å, Al–O from 1.97 to 2.62 Å and Al–O from 1.97 to 2.64 Å.", "atoms_as_element_x_y_z_spin": ["P 0.00 0.00 0.00 0.58", "O 1.80 -0.49 0.11 0.08", "O -1.18 1.53 0.12 0.06", "Al -0.20 -0.24 2.29 0.00", "O -1.35 -1.96 0.12 0.08"]}, "spin_on_all_atoms_by_element": {"HSE06": {"Al": 0.07, "O": 0.36, "P": 0.58}, "DD-PBE0": {"Al": 0.06, "O": 0.35, "P": 0.58}, "r²SCAN": {"Al": 0.06, "O": 0.37, "P": 0.57}, "PBEsol": {"Al": 0.08, "O": 0.38, "P": 0.54}}, "isotopes": {"³¹P": {"I": "1/2", "γ/2π_MHz/T": 17.251, "natural_abundance_percent": 100.0, "tests_on_radicals": {"with s-like spin": {"all_electron_a_in_HSE06_MHz": 1159, "VASP's_error_percent": {"HSE06": 2, "r²SCAN": -4, "PBEsol": 3}}, "with pure p spin": {"all_electron_a_in_HSE06_MHz": 131, "VASP's_error_percent": {"HSE06": 14, "r²SCAN": -21, "PBEsol": 31}}, "VASP's_error_in_b_in_HSE06_percent": -1}}, "¹⁷O": {"I": "5/2", "γ/2π_MHz/T": -5.774, "Q_barn": -0.0256, "natural_abundance_percent": 0.038, "tests_on_radicals": {"with s-like spin": {"all_electron_a_in_HSE06_MHz": -275, "VASP's_error_percent": {"HSE06": 3, "r²SCAN": 15, "PBEsol": 6}}, "with pure p spin": {"all_electron_a_in_HSE06_MHz": -58.8, "VASP's_error_percent": {"HSE06": 5, "r²SCAN": 69, "PBEsol": 19}}, "VASP's_error_in_b_in_HSE06_percent": 2}}, "²⁷Al": {"I": "5/2", "γ/2π_MHz/T": 11.103, "Q_barn": 0.1466, "natural_abundance_percent": 100.0, "tests_on_radicals": {"with s-like spin": {"all_electron_a_in_HSE06_MHz": 640, "VASP's_error_percent": {"HSE06": -1, "r²SCAN": -5, "PBEsol": 0}}, "with pure p spin": {"all_electron_a_in_HSE06_MHz": -118, "VASP's_error_percent": {"HSE06": 4, "r²SCAN": 11, "PBEsol": -4}}, "VASP's_error_in_b_in_HSE06_percent": 0}}}, "about_the_shells": "No symmetry was imposed on the runs. The approximate point group has those of the crystal's operations that keep the nearby atoms within 0.07 Å (0.2 Å in a flexible network, if its bonds match), and the main spins and their couplings within 15%, in HSE06 or on a mesh if one was run. Spins and tensors are averaged over it, since the supercell and its k-point often have less symmetry than the defect. Where they split like nuclei by more than that, the group found is too low. A shell is the nuclei of one element that lie about as far from the defect's middle and whose principal values match within about 5% of the largest, by symmetry or by chance. Its values are their mean, and its place, neighbours and axis are those of one of them. Only the defect's own atoms, those with the most spin and the most strongly coupled are given, and none that lies nearly as close to the defect's image in the next cell. The values are for one frozen structure, whose spin can be gathered on fewer atoms than ESR finds. A real centre that hops or tunnels between like distortions shows their average, and one on another of the host's sites may differ.", "approximate_point_group": "C1", "shells": [{"nucleus": "³¹P", "count": 1, "role": "the defect's own and the one with the most spin in HSE06", "place_Å": "0.00 0.00 0.00", "neighbours": "2 O at 1.87 to 1.94 Å", "spin_on_each_atom": {"HSE06": 0.577, "DD-PBE0": 0.584, "r²SCAN": 0.571, "PBEsol": 0.539}, "spin_in_its_sphere_in_HSE06": {"s": 0.01, "p": 0.371, "d": 0.018}, "isotropic_a_MHz": {"r²SCAN": 153, "PBEsol": 95.0}, "axial_b_MHz": {"HSE06": 262, "DD-PBE0": 265, "r²SCAN": 259, "PBEsol": 243}, "principal_values_in_HSE06_MHz": [580, -207, -203], "axis_of_b_in_HSE06": "0.53 0.85 0.06"}, {"nucleus": "¹⁷O", "count": 1, "place_Å": "-1.35 -1.96 0.12", "from_the_nearest_atom_with_the_most_spin_Å": 2.38, "neighbours": "3 Al at 1.77 to 1.83 Å", "spin_on_each_atom": {"HSE06": 0.083, "DD-PBE0": 0.081, "r²SCAN": 0.085, "PBEsol": 0.091}, "spin_in_its_sphere_in_HSE06": {"s": 0.009, "p": 0.059}, "isotropic_a_MHz": {"HSE06": -78.8, "DD-PBE0": -80.2, "r²SCAN": -80.9, "PBEsol": -74.7}, "core's_part_of_a_in_HSE06_MHz": 9.37, "axial_b_MHz": {"HSE06": -12.7, "DD-PBE0": -12.5, "r²SCAN": -13.2, "PBEsol": -13.5}, "principal_values_in_HSE06_MHz": [-104, -66.2, -66.1], "axis_of_b_in_HSE06": "0.59 0.81 -0.01", "quadrupole_coupling_eQVzz/h_MHz": {"HSE06": 3.5, "DD-PBE0": 3.6, "r²SCAN": 3.41, "PBEsol": 3.07}, "η_in_HSE06": 0.68}, {"nucleus": "¹⁷O", "count": 1, "place_Å": "1.80 -0.49 0.10", "from_the_nearest_atom_with_the_most_spin_Å": 1.87, "neighbours": "3 Al at 1.82 to 1.87 Å and 1 P at 1.87 Å", "spin_on_each_atom": {"HSE06": 0.076, "DD-PBE0": 0.076, "r²SCAN": 0.079, "PBEsol": 0.075}, "spin_in_its_sphere_in_HSE06": {"s": 0.005, "p": 0.045}, "isotropic_a_MHz": {"HSE06": -47.6, "DD-PBE0": -48.7, "r²SCAN": -55.6, "PBEsol": -43.3}, "core's_part_of_a_in_HSE06_MHz": 7.74, "axial_b_MHz": {"HSE06": -11.2, "DD-PBE0": -11.3, "r²SCAN": -11.6, "PBEsol": -10.7}, "principal_values_in_HSE06_MHz": [-70.0, -36.7, -36.1], "axis_of_b_in_HSE06": "-0.37 0.93 0.06", "quadrupole_coupling_eQVzz/h_MHz": {"HSE06": 1.53, "DD-PBE0": 1.52, "r²SCAN": 1.57, "PBEsol": 1.48}, "η_in_HSE06": 0.83}, {"nucleus": "¹⁷O", "count": 1, "place_Å": "1.23 2.53 0.08", "from_the_nearest_atom_with_the_most_spin_Å": 2.82, "neighbours": "4 Al at 1.83 to 2.00 Å", "spin_on_each_atom": {"HSE06": 0.061, "DD-PBE0": 0.061, "r²SCAN": 0.062, "PBEsol": 0.062}, "spin_in_its_sphere_in_HSE06": {"s": 0.006, "p": 0.027}, "isotropic_a_MHz": {"HSE06": -55.6, "DD-PBE0": -55.5, "r²SCAN": -59.8, "PBEsol": -58.0}, "core's_part_of_a_in_HSE06_MHz": 4.08, "axial_b_MHz": {"HSE06": -6.35, "DD-PBE0": -6.41, "r²SCAN": -6.59, "PBEsol": -6.16}, "principal_values_in_HSE06_MHz": [-68.3, -49.3, -49.2], "axis_of_b_in_HSE06": "0.22 0.97 0.09", "quadrupole_coupling_eQVzz/h_MHz": {"HSE06": 2.18, "DD-PBE0": 2.19, "r²SCAN": 2.07, "PBEsol": 2.02}, "η_in_HSE06": 0.15}, {"nucleus": "¹⁷O", "count": 1, "place_Å": "-1.18 1.53 0.12", "from_the_nearest_atom_with_the_most_spin_Å": 1.94, "neighbours": "3 Al at 1.78 to 1.92 Å and 1 P at 1.94 Å", "spin_on_each_atom": {"HSE06": 0.056, "DD-PBE0": 0.056, "r²SCAN": 0.058, "PBEsol": 0.056}, "spin_in_its_sphere_in_HSE06": {"s": 0.003, "p": 0.032}, "isotropic_a_MHz": {"HSE06": -26.8, "DD-PBE0": -27.3, "r²SCAN": -31.3, "PBEsol": -25.1}, "core's_part_of_a_in_HSE06_MHz": 5.49, "axial_b_MHz": {"HSE06": -8.49, "DD-PBE0": -8.57, "r²SCAN": -8.88, "PBEsol": -8.04}, "principal_values_in_HSE06_MHz": [-43.8, -19.1, -17.6], "axis_of_b_in_HSE06": "0.99 -0.15 0.02", "quadrupole_coupling_eQVzz/h_MHz": {"HSE06": -1.66, "DD-PBE0": -1.69, "r²SCAN": -1.51, "PBEsol": -1.49}, "η_in_HSE06": 0.34}, {"nucleus": "¹⁷O", "count": 1, "place_Å": "0.75 1.29 2.35", "from_the_nearest_atom_with_the_most_spin_Å": 2.78, "neighbours": "4 Al at 1.79 to 2.02 Å", "spin_on_each_atom": {"HSE06": 0.035, "DD-PBE0": 0.035, "r²SCAN": 0.036, "PBEsol": 0.036}, "spin_in_its_sphere_in_HSE06": {"s": 0.003, "p": 0.02}, "isotropic_a_MHz": {"HSE06": -25.3, "DD-PBE0": -25.4, "r²SCAN": -26.9, "PBEsol": -25.9}, "core's_part_of_a_in_HSE06_MHz": 3.28, "axial_b_MHz": {"HSE06": -4.93, "DD-PBE0": -4.92, "r²SCAN": -5.2, "PBEsol": -4.92}, "principal_values_in_HSE06_MHz": [-35.1, -20.5, -20.1], "axis_of_b_in_HSE06": "-0.01 0.33 0.94", "quadrupole_coupling_eQVzz/h_MHz": {"HSE06": 2.64, "DD-PBE0": 2.65, "r²SCAN": 2.58, "PBEsol": 2.51}, "η_in_HSE06": 0.62}, {"nucleus": "²⁷Al", "count": 1, "place_Å": "-0.20 -0.24 2.29", "from_the_nearest_atom_with_the_most_spin_Å": 2.31, "neighbours": "3 O at 1.79 Å", "spin_on_each_atom": {"HSE06": -0.003, "DD-PBE0": -0.004, "r²SCAN": -0.005, "PBEsol": 0.0}, "spin_in_its_sphere_in_HSE06": {"s": -0.003, "p": -0.003}, "isotropic_a_MHz": {"HSE06": -24.9, "DD-PBE0": -25.4, "r²SCAN": -25.7, "PBEsol": -23.0}, "axial_b_MHz": {"HSE06": -0.41, "DD-PBE0": -0.47, "r²SCAN": -0.58, "PBEsol": -0.09}, "principal_values_in_HSE06_MHz": [-25.7, -24.9, -24.1], "quadrupole_coupling_eQVzz/h_MHz": {"HSE06": 5.41, "DD-PBE0": 5.39, "r²SCAN": 4.91, "PBEsol": 5.38}, "η_in_HSE06": 0.35}, {"nucleus": "²⁷Al", "count": 1, "place_Å": "2.15 3.86 -0.79", "from_the_nearest_atom_with_the_most_spin_Å": 4.49, "neighbours": "6 O at 1.83 to 1.98 Å", "spin_on_each_atom": {"HSE06": 0.005, "DD-PBE0": 0.005, "r²SCAN": 0.006, "PBEsol": 0.006}, "spin_in_its_sphere_in_HSE06": {"s": 0.002, "p": 0.002, "d": 0.001}, "isotropic_a_MHz": {"HSE06": 19.2, "DD-PBE0": 17.9, "r²SCAN": 20.9, "PBEsol": 25.9}, "axial_b_MHz": {"HSE06": 1.21, "DD-PBE0": 1.18, "r²SCAN": 1.25, "PBEsol": 1.3}, "principal_values_in_HSE06_MHz": [21.6, 18.1, 17.9], "axis_of_b_in_HSE06": "0.53 0.60 -0.59", "quadrupole_coupling_eQVzz/h_MHz": {"HSE06": -2.81, "DD-PBE0": -2.83, "r²SCAN": -2.71, "PBEsol": -2.74}, "η_in_HSE06": 0.69}], "agreement_between_methods": {"about": "Each is against HSE06. The overlap is 1 − Σ|s − s′|/Σ(|s| + |s′|) over all atoms, and is 1 where their spins are the same. The counts and the mean are over the shells above that have a principal value of 5 MHz or more in HSE06, and the mean is of the changes' sizes, in the principal value whose axis lies nearest to that of HSE06's largest.", "DD-PBE0": {"overlap_of_the_atoms'_spins": 0.99, "shells_with_the_same_sign_of_a": "8 of 8", "same_strongest_shell": true, "mean_change_in_the_largest_principal_value_percent": 2}, "r²SCAN": {"overlap_of_the_atoms'_spins": 0.99, "shells_with_the_same_sign_of_a": "8 of 8", "same_strongest_shell": true, "mean_change_in_the_largest_principal_value_percent": 9}, "PBEsol": {"overlap_of_the_atoms'_spins": 0.96, "shells_with_the_same_sign_of_a": "8 of 8", "same_strongest_shell": true, "mean_change_in_the_largest_principal_value_percent": 8}}, "host_crystal": {"space_group": "R-3c", "primitive_cell_Å": ["-4.7596 0.0000 0.0000", "2.3798 -4.1219 0.0000", "-2.3798 1.3740 4.3321"], "supercell_matrix": [[-2, -3, -1], [0, 2, -1], [3, 0, -1]], "nearest_image_Å": 12.7}, "run_times": ["a rough start in PBEsol or PBEsol+U, an HSE06 relaxation, and the couplings in HSE06 and then in the three other methods, in VASP (190 atoms): 4,869 s on 16 vCPUs (AMD EPYC)."]}